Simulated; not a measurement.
{"subject": "Diffusion of one Al adatom at a close-packed step of Rh(100)", "series": ["Adatoms at a close-packed step of Rh(100), in which the adatom changes", "Al adatoms at a close-packed step of metals' fcc (100) faces, in which the substrate's metal changes"], "substrate": "The cell has Rh₈₀ and one adatom, in 10.69 × 12.25 Å at 84°, and is 23.4 Å high. It was cut from the fcc crystal (a = 3.780 Å in PBEsol), with close-packed rows along x, and its lowest 40 atoms are held. The slab is the vicinal (9 1 1) face, whose straight steps have no kinks and lie only four or five rows apart. The clean slab was relaxed in each semilocal method, also from one random shake, which found nothing lower by over 0.02 eV. No other reconstruction was tried, whatever the real face does.", "method": {"PBEsol": "Plane-wave PAW in the DFT code, with a cutoff of 420 eV (the middle of a smooth one), 3 × 3 k-points centred on Γ, Gaussian smearing of 0.15 eV extrapolated to zero, and a dipole correction. Sites and saddles were run without spin, unless a test of each found a lower magnetic state. Each site and saddle is converged to 0.03 eV/Å on DFT's own forces, and each saddle's DFT curvature along its path is negative or nearly zero, unless a doubt says otherwise. Forces had an SCF tolerance of 1e-6 eV an atom, which is looser than the default. Each energy had the default, and the program's search for lower electronic states. In a magnetic slab that search keeps the order of the slab's moments.", "r²SCAN+rVV10": "Converged in the same way at its own lattice constant (+0.2%), with a cutoff of 450 eV. Its points began at PBEsol's, and it had no search of its own for other sites or paths.", "RPBE": "Converged in the same way at its own lattice constant (+1.9%), with a cutoff of 420 eV. Its points began at PBEsol's, and it had no search of its own for other sites or paths.", "search": "The learned potential PET-MAD-S v1.6.0 and then PET-OMAD-S v1.0.0, corrected to this case's 36 PBEsol points, proposed the structures. From 23 unlike places it found 4 sites and traced 6 paths between sites, and 1 exchange with one surface atom, of which DFT followed the lowest if it came within about 0.6 eV of the hops. Every energy here is DFT's, but which sites a saddle joins, and the stability of each point in other directions, rest on that corrected potential.", "left_out": "The energies have no zero-point or thermal part, and no spin–orbit coupling. The cell is neutral, and the surface has no defects but those named."}, "known_errors": ["Against 5 measured barriers along steps, r²SCAN+rVV10's median error is 35% (0.27 eV), and against 10 measured Ehrlich–Schwoebel barriers it is 0.15 eV (120% of their mean size), with 0.68 eV the worst. PBEsol's are 39% and 136%, and RPBE's 30% and 98%. Always guessing the median measured value would err by 18% and 0.05 eV (44%), so both miss our marks. It was noticed afterwards that one measured descent probably counts from a trap at the step's brink. Counted so, r²SCAN+rVV10's median error falls to 0.10 eV (85%), which still misses. Real steps have kinks, at which descent can be easier. On flat faces, mostly of metals, r²SCAN+rVV10's barriers have a median error of 26% against 87 measurements, which misses our mark of 20%.", "Against 26 measured adsorption energies of metal atoms, nearly all on metals, r²SCAN+rVV10's median error is 26% (0.53 eV; always guessing the measured median gives 15%), and it binds too strongly in 21. That misses our mark of 10%.", "A harder search from other starts, begun on another potential, was made for 7 random cases of this sort (1 slower one had not ended, and may do worse). It changed none of 27 barriers by over 0.03 eV, and 1 more had a value in only one of the searches. Rearranged structures are only met by chance, and it met one over 0.1 eV below the usual search's lowest in none of those cases.", "In 4 random cases at steps, one more layer with a finer k-mesh and more vacuum changed barriers by a mean of 0.02 eV (4% of their mean size) and at most 0.05 eV, and adsorption energies by a mean of 0.01 eV (1% or less of their mean size) and at most 0.01 eV. It changed one case's Ehrlich–Schwoebel barriers by more, from +0.09 to -0.06 eV by a hop, and from -0.07 to -0.16 by exchange. Wider terraces weren't tried. "], "meanings": "An adsorption energy is from the clean slab and the free atom, and is negative where the atom binds. The terrace's hop runs along the step, between the first and second rows behind the edge's own. A barrier for descending counts from the lowest site at the brink, or from the terrace's if the brink has none. An Ehrlich–Schwoebel barrier is the descent's saddle less that of the terrace's hop. In an exchange the adatom takes the place of an atom of the edge, and pushes it out to the step's foot. Exchange on the terrace and along the foot isn't covered, though on some (100) faces it is the terrace's easier move.", "doubts": ["Some of these results are doubtful; see the notes after them."], "energies_eV": {"barrier for hopping on the terrace": {"PBEsol": 1.009, "r²SCAN+rVV10": 1.04, "RPBE": 0.93}, "barrier for hopping along the step's foot": {"PBEsol": 0.665, "r²SCAN+rVV10": 0.69, "RPBE": 0.627}, "barrier for descending by a hop": {"PBEsol": 1.319, "r²SCAN+rVV10": 1.333, "RPBE": 1.167}, "Ehrlich–Schwoebel barrier, by a hop": {"PBEsol": 0.412, "r²SCAN+rVV10": 0.42, "RPBE": 0.334}, "barrier for descending by exchange": {"PBEsol": 1.176, "r²SCAN+rVV10": 1.07, "RPBE": 0.911}, "Ehrlich–Schwoebel barrier, by exchange": {"PBEsol": 0.269, "r²SCAN+rVV10": 0.156, "RPBE": 0.077}, "energy at the step's foot, from the terrace": {"PBEsol": -0.427, "r²SCAN+rVV10": -0.411, "RPBE": -0.364}, "adsorption energy at the step's foot": {"PBEsol": -5.977, "r²SCAN+rVV10": -5.977, "RPBE": -5.046}}, "agreement_between_methods": ["The barrier for hopping along the step's foot spans 0.063 eV among these 3 methods, or 10% of their mean size.", "The adsorption energy at the step's foot spans 0.931 eV among these 3 methods, or 16% of their mean size.", "Of descent by a hop and descent by exchange, descent by exchange is lower in PBEsol, r²SCAN+rVV10 and RPBE.", "They agree on the sign of each energy that more than one of them gives."], "rates_per_second": {"about": "At 25, 100, 250 and 400 °C, for crossing one copy of that saddle from the site that its barrier counts from, by transition-state theory with no tunnelling or recrossing. Every method takes PBEsol's prefactors, which treat the adatom alone, on a held slab, as a quantum harmonic oscillator. The prefactors haven't been checked against measurements, and an error of 0.1 eV in a barrier changes a rate 49-fold at 25 °C and 5.6-fold at 400 °C.", "hopping on the terrace": {"prefactor": "8.2e12, 8.1e12, 7.9e12, 7.9e12 (from vibrations of 7.2, 7.2 and 8.7 THz at the site, and 6.2 and 9.3 THz across the saddle)", "PBEsol": "7.3e-5, 1.9e-1, 1.5e3, 2.2e5", "r²SCAN+rVV10": "2.2e-5, 7.3e-2, 7.6e2, 1.3e5", "RPBE": "1.6e-3, 2.2e0, 8.7e3, 8.6e5", "fastest_over_slowest": "72, 31, 11, 6.7"}, "hopping along the step's foot": {"prefactor": "7.3e12, 7.2e12, 7.1e12, 7.1e12 (from vibrations of 6.3, 7.0 and 8.6 THz at the site, and 5.6 and 9.7 THz across the saddle)", "PBEsol": "4.2e1, 7.5e3, 2.8e6, 7.4e7", "r²SCAN+rVV10": "1.6e1, 3.4e3, 1.6e6, 4.8e7", "RPBE": "1.8e2, 2.4e4, 6.5e6, 1.4e8", "fastest_over_slowest": "12, 7.1, 4, 3"}, "descending by a hop": {"prefactor": "9.0e12, 8.8e12, 8.6e12, 8.5e12 (from vibrations of 7.0, 7.0 and 8.7 THz at the site, and 5.6 and 9.0 THz across the saddle)", "PBEsol": "4.5e-10, 1.3e-5, 1.7e0, 1.1e3", "r²SCAN+rVV10": "2.6e-10, 8.7e-6, 1.2e0, 8.9e2", "RPBE": "1.7e-7, 1.5e-3, 4.9e1, 1.6e4", "fastest_over_slowest": "6.4e2, 1.7e2, 40, 17"}, "descending by exchange": {"prefactor": "8.2e12, 8.1e12, 7.9e12, 7.9e12 (assumed to be that for hopping on the terrace, so these rates may be tenfold off or more)", "PBEsol": "1.1e-7, 1.1e-3, 3.7e1, 1.2e4", "r²SCAN+rVV10": "6.8e-6, 2.9e-2, 3.9e2, 7.7e4", "RPBE": "3.3e-3, 4.0e0, 1.3e4, 1.2e6", "fastest_over_slowest": "3.0e4, 3.8e3, 3.6e2, 96"}}, "sites_and_saddles_in_PBEsol": {"terrace site": {"nearest_neighbours_A": "2 Rh at 2.43, 2 Rh at 2.44", "distance_beyond_the_edge's_row_A": -3.95, "height_over_the_edge's_row_A": 1.57, "most_displaced_atom_of_the_slab": "Rh, by 0.07 Å", "adatom's_Bader_charge_e": 1.38, "adatom's_Hirshfeld_moment_muB": 0.0, "change_in_the_work_function_eV": -0.22, "atoms_around_the_adatom_A": "Al 0.00 0.00 0.00; Rh 1.37 -1.14 -1.66; Rh -1.38 -1.14 -1.66; Rh -1.37 1.58 -1.25; Rh 1.37 1.58 -1.25; Rh 0.00 0.47 -3.25"}, "saddle on the terrace": {"energy_over_the_terrace_site_eV": 1.009, "nearest_neighbours_A": "1 Rh at 2.34, 1 Rh at 2.35", "distance_beyond_the_edge's_row_A": -3.94, "height_over_the_edge's_row_A": 1.96, "most_displaced_atom_of_the_slab": "Rh, by 0.06 Å", "adatom's_Bader_charge_e": 1.09, "adatom's_Hirshfeld_moment_muB": 0.0, "change_in_the_work_function_eV": -0.31, "adatom's_rough_share_of_the_motion_along_the_path": 0.97, "atoms_around_the_adatom_A": "Al 0.00 0.00 0.00; Rh 0.00 -1.10 -2.07; Rh 0.00 1.65 -1.67; Rh -2.67 -1.04 -2.05; Rh 2.67 -1.04 -2.05; Rh 2.67 1.59 -1.67; Rh -2.67 1.59 -1.67; Rh 1.34 0.53 -3.66; Rh -1.34 0.53 -3.66"}, "site at the brink": {"energy_over_the_terrace_site_eV": 0.102, "nearest_neighbours_A": "2 Rh at 2.44, 2 Rh at 2.45", "distance_beyond_the_edge's_row_A": -1.29, "height_over_the_edge's_row_A": 1.56, "most_displaced_atom_of_the_slab": "Rh, by 0.06 Å", "adatom's_Bader_charge_e": 1.35, "adatom's_Hirshfeld_moment_muB": 0.0, "change_in_the_work_function_eV": -0.22, "atoms_around_the_adatom_A": "Al 0.00 0.00 0.00; Rh -1.37 -1.13 -1.66; Rh 1.37 -1.13 -1.66; Rh -1.37 1.56 -1.32; Rh 1.37 1.56 -1.31; Rh 0.00 0.48 -3.27"}, "saddle of the descent by a hop": {"energy_over_the_terrace_site_eV": 1.421, "nearest_neighbours_A": "2 Rh at 2.36", "distance_beyond_the_edge's_row_A": 0.81, "height_over_the_edge's_row_A": 1.77, "most_displaced_atom_of_the_slab": "Rh, by 0.05 Å", "adatom's_Bader_charge_e": 1.03, "adatom's_Hirshfeld_moment_muB": 0.0, "change_in_the_work_function_eV": -0.32, "adatom's_rough_share_of_the_motion_along_the_path": 0.99, "atoms_around_the_adatom_A": "Al 0.00 0.00 0.00; Rh -1.37 -0.51 -1.85; Rh 1.37 -0.51 -1.85; Rh 0.00 1.14 -3.33; Rh 1.34 -3.13 -2.23; Rh -1.34 -3.13 -2.23; Rh 0.00 -1.55 -3.83"}, "saddle of the descent by exchange": {"energy_over_the_terrace_site_eV": 1.277, "nearest_neighbours_A": "1 Rh at 2.31, 1 Rh at 2.35, 1 Rh at 2.40, 1 Rh at 2.63", "distance_beyond_the_edge's_row_A": -0.94, "height_over_the_edge's_row_A": 1.04, "most_displaced_atom_of_the_slab": "Rh, by 1.14 Å, with its neighbours 1 Al at 2.35, 1 Rh at 2.49, 1 Rh at 2.51, 1 Rh at 2.74 Å", "adatom's_Bader_charge_e": 1.56, "adatom's_Hirshfeld_moment_muB": 0.0, "change_in_the_work_function_eV": -0.15, "adatom's_rough_share_of_the_motion_along_the_path": 0.48, "atoms_around_the_adatom_A": "Al 0.00 0.00 0.00; Rh -0.96 -1.71 -1.22; Rh -0.92 2.13 -0.41; Rh 1.89 1.22 -0.83; Rh 1.80 -1.51 -1.19; Rh 0.45 0.07 -2.76; Rh -2.18 0.06 -2.81; Rh 0.49 2.75 -2.39; Rh -3.44 1.14 -0.86; Rh -3.55 -1.51 -1.24; Rh 0.47 -2.58 -3.22"}, "site at the step's foot": {"energy_over_the_terrace_site_eV": -0.427, "nearest_neighbours_A": "2 Rh at 2.46, 2 Rh at 2.53, 1 Rh at 2.60", "distance_beyond_the_edge's_row_A": 2.65, "height_over_the_edge's_row_A": -0.15, "most_displaced_atom_of_the_slab": "Rh, by 0.07 Å", "adatom's_Bader_charge_e": 1.43, "adatom's_Hirshfeld_moment_muB": 0.0, "change_in_the_work_function_eV": -0.12, "atoms_around_the_adatom_A": "Al 0.00 0.00 0.00; Rh 1.38 -1.01 -1.77; Rh -1.39 -1.01 -1.76; Rh 1.35 1.64 -1.37; Rh -1.36 1.64 -1.37; Rh -0.01 -2.60 -0.21; Rh -0.01 0.60 -3.41; Rh 2.68 -2.65 -0.24; Rh -2.69 -2.65 -0.24"}, "saddle along the step's foot": {"energy_over_the_terrace_site_eV": 0.238, "nearest_neighbours_A": "1 Rh at 2.33, 1 Rh at 2.54, 2 Rh at 2.66", "distance_beyond_the_edge's_row_A": 2.37, "height_over_the_edge's_row_A": 0.21, "most_displaced_atom_of_the_slab": "Rh, by 0.18 Å", "adatom's_Bader_charge_e": 1.24, "adatom's_Hirshfeld_moment_muB": 0.0, "change_in_the_work_function_eV": -0.12, "adatom's_rough_share_of_the_motion_along_the_path": 0.99, "atoms_around_the_adatom_A": "Al 0.00 0.00 0.00; Rh 0.00 -0.69 -2.23; Rh 0.00 1.93 -1.66; Rh 1.33 -2.24 -0.54; Rh -1.34 -2.24 -0.54; Rh 2.69 -0.63 -2.05; Rh -2.69 -0.63 -2.05; Rh 2.67 1.96 -1.72; Rh -2.68 1.96 -1.72; Rh 1.34 0.95 -3.74; Rh -1.34 0.95 -3.75; Rh 0.00 -3.32 -2.53"}}, "clean_surface": {"work_function_eV": {"PBEsol": 5.1, "r²SCAN+rVV10": 5.05, "RPBE": 4.79}, "largest_Hirshfeld_moment_of_an_atom_muB": {"PBEsol": 0.0, "r²SCAN+rVV10": 0.63, "RPBE": 0.0}}, "free_atom": {"moment_muB": {"PBEsol": 1.0, "r²SCAN+rVV10": 1.0, "RPBE": 1.0}}, "notes_on_the_results": {"doubts": ["For the terrace site, saddle on the terrace, site at the brink, saddle of the descent by a hop, saddle of the descent by exchange, site at the step's foot, saddle along the step's foot and clean slab, the program warned in r²SCAN+rVV10 that it couldn't confirm the electronic state as the lowest.", "The clean slab is magnetic in r²SCAN+rVV10 (up to 0.63 μB on an atom), but not in PBEsol and RPBE. That magnetism may be an error of the functional, which its values then carry."]}, "run_times": ["r²SCAN+rVV10 relaxation of a bulk metal in the DFT code (1 atoms): 9 s on 8 vCPUs (AMD EPYC).", "r²SCAN+rVV10 relaxation of a clean slab (80 atoms): 2,379 s on 16 vCPUs (AMD EPYC).", "PBEsol relaxation of a bulk metal in the DFT code (1 atoms): 8 s on 8 vCPUs (AMD EPYC).", "PBEsol relaxation of a clean slab, 2 runs (80 atoms): 96 to 329 s each on 16 vCPUs (AMD EPYC).", "search for sites and paths on the learned potential PET-MAD-S v1.6.0 (81 atoms): 231 s on 8 vCPUs (Intel Xeon).", "PBEsol single points that steer the search in the DFT code, 4 runs (81 atoms): 10 to 19 s each on one H100.", "search for sites and paths on the learned potential PET-OMAD-S v1.0.0, corrected to the DFT points so far, 3 runs (81 atoms): 171 to 354 s each on 8 vCPUs (AMD EPYC).", "PBEsol points that settle a minimum, and its search for lower states, in the DFT code, 3 runs (81 atoms): 39 to 42 s each on one H100.", "PBEsol points that settle a saddle, and its search for lower states, in the DFT code, 4 runs (81 atoms): 34 to 109 s each on one H100.", "PBEsol single point of a clean slab, with the search for lower states, in the DFT code (80 atoms): 294 s on 16 vCPUs (AMD EPYC).", "PBEsol states of a free atom in the DFT code (1 atoms): 65 s on 8 vCPUs (AMD EPYC).", "PBEsol single points for the adatom's vibrations in the DFT code, 6 runs (81 atoms): 22 to 33 s each on one H100.", "r²SCAN+rVV10 single point of a clean slab, with the search for lower states, in the DFT code (80 atoms): 3,438 s on 16 vCPUs (AMD EPYC).", "r²SCAN+rVV10 states of a free atom in the DFT code (1 atoms): 222 s on 8 vCPUs (AMD EPYC).", "r²SCAN+rVV10 points that settle a minimum, and its search for lower states, in the DFT code, 3 runs (81 atoms): 71 to 177 s each on one H100.", "r²SCAN+rVV10 points that settle a saddle, and its search for lower states, in the DFT code, 4 runs (81 atoms): 134 to 299 s each on one H100.", "RPBE relaxation of a bulk metal in the DFT code (1 atoms): 8 s on 8 vCPUs (AMD EPYC).", "RPBE relaxation of a clean slab, 2 runs (80 atoms): 199 to 441 s each on 16 vCPUs (AMD EPYC).", "RPBE single point of a clean slab, with the search for lower states, in the DFT code (80 atoms): 369 s on 16 vCPUs (AMD EPYC).", "RPBE states of a free atom in the DFT code (1 atoms): 41 s on 8 vCPUs (AMD EPYC).", "RPBE points that settle a minimum, and its search for lower states, in the DFT code, 3 runs (81 atoms): 31 to 47 s each on one H100.", "RPBE points that settle a saddle, and its search for lower states, in the DFT code, 4 runs (81 atoms): 33 to 83 s each on one H100."]}